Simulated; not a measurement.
{"formula": "NbO(PO4)", "space_group": "P4/n", "property": "large polarons", "method": {"name": "r²SCAN, by Fröhlich's model and Feynman's solution of it, from the band masses, the Born charges and the vibrations at Γ", "program": "dft", "known_error": "In our tests on six simple semiconductors and halides, the electrons' coupling lay within 20% of the value that follows from measurements in five (listed by Devreese, arXiv:cond-mat/0004497) and was half of it in CuCl (whose measured phonon we took from memory), and holes, edges of d or f bands and compounds of Pb, Bi or Po weren't tested."}, "notes": ["Masses are in electron masses, at the polar phonons' energy from each band edge, and α is the Fröhlich coupling. The model leaves out short-range forces, which can trap a carrier whatever its α.", "Here k is in the reciprocal vectors of the cell that is given.", "The remaining notes are on the crystal's structure and ground state.", "In a wide-gap oxide of Ti, V, Nb, Ta, Mo or W, the gap in r²SCAN is typically 0 to 15% below the measured edge of absorption, by our tests."], "structure": {"origin_choice": 2, "cell": {"a": 6.419, "c": 4.103}, "sites": [["Nb", "2c", 0.25, 0.25, 0.2813], ["P", "2a", 0.25, 0.75, 0], ["O", "2c", 0.25, 0.25, 0.7098], ["O", "8g", 0.0561, 0.7302, 0.786]], "relaxed_in": "r²SCAN", "starting_structure": "a measured one from the Crystallography Open Database"}, "values": {"electron_frohlich_coupling": 3.47, "electron_polaron_binding_meV": 339, "electron_polaron_mass_m_e": 6.2, "hole_frohlich_coupling": null, "hole_polaron_binding_meV": null, "hole_polaron_mass_m_e": null, "mean_longitudinal_polar_phonon_meV": 93}, "ground_state": {"method": "r²SCAN", "program": "dft", "energy_above_hull_meV_per_atom": 0, "magnetic_order": "none"}, "notes_on_the_results": {"notes": ["ε∞ is 3.81 and ε₀ is 11.1, and 1/ε∞ − 1/ε₀, as a mean over directions, is 0.169. The longitudinal polar modes that screen most lie between 51 and 152 meV. One mean stands for them only roughly.", "Electrons, at M: the conductivity mass is 2.5, and α uses ⟨√m⟩² = 2.8, over 2 bands. Summed over the polar modes, α is 3.47, and with a mean phonon of 93 meV the length √(ħ/2mω) is 3.9 Å. The polaron is bound by 339 meV, and its mass is 6.2. With the band's anisotropy, the coupling is taken to add to the polaron's mass as α = 3.97 would in a round band. The bands' mixing, which is left out, would make the polaron heavier. By direction and band, the masses run from about 1.1 to 6.3 or more, so one mass stands for them only roughly. So heavy a carrier, with so short a length, may really be a small polaron, which this model doesn't describe.", "Holes, at Γ: the conductivity mass is 2.4, and α uses ⟨√m⟩² = 2.5. Summed over the polar modes, α is 3.30, and with a mean phonon of 93 meV the length √(ħ/2mω) is 4.1 Å. The polaron is bound by 321 meV, and its mass is 5.2. So heavy a carrier, with so short a length, may really be a small polaron, which this model doesn't describe. None of these numbers for the holes counts as a value, since in r²SCAN another valley at a point near k = (0.02, 0.45, 0.5), or a flat stretch of the band, lies within 0.05 eV of their edge, and the model leaves that out."]}, "run_times": {"this_property": ["r²SCAN DFPT Γ-point phonons, permittivity and Born charges with their ground state (14 atoms, 54 k-points, 54-point k-mesh for the density and further k-points of its own for the field's response): 21 s on 16 vCPUs (AMD EPYC).", "r²SCAN single point with band energies, 4 runs (14 atoms, 54 k-points): from 7 s (bands at 20 k-points) to 14 s (bands at 49 k-points) on 4 vCPUs (AMD EPYC), summing to 44 s.", "Together these used 8.5 vCPU-minutes."]}}